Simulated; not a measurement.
{"step": "Al(CH3)2Cl* → Al(CH3)Cl* + CH3*", "covered_by": "Cl*, 6 in the cell, or 5.9 a nm²", "face": "RhAl(110)", "about": "Part of a network of reactions for the thermal atomic layer deposition of RhAl on itself. The slab was cut from the crystal at rev-vdW-DF2's lattice (a = 2.990 Å), and is 6.4 Å thick, with its lowest 50% of atoms held and Al and Rh outermost. In rev-vdW-DF2 it had the lowest surface energy of 8 endings of 5 low-index faces that aren't polar, each in its smallest cell, at chemical potentials midway between those of the film's equilibria with its two neighbouring solids. In rev-vdW-DF2's tests of this slab with Cl, CO and an adatom, a finer k-mesh than the energies' moved an energy of adsorption by up to 0.04 eV (2.3%), a wider cell (where the site was the same) by 0.009 eV (0.5%), and more held layers by 0.06 eV (3.7%), where the percentages are of those energies' mean size.", "method": "Plane-wave PAW DFT in our DFT code. rev-vdW-DF2 made the structures and vibrations, from starts that learned potentials proposed, and r²SCAN+rVV10, optB88-vdW and RPBE are single points on those structures. optB88-vdW is close kin to rev-vdW-DF2, so their agreement shows little. RPBE has no dispersion, so it binds large fragments too weakly, to the slab and to each other. A star marks what is adsorbed. Energies are electronic, with no zero-point energy unless they say so. PET-MAD ran with D3 dispersion. The slab is Al32Rh32, with its lowest 32 atoms held, in a cell of 1.01 nm² by 25 Å, with a dipole correction. Its k-mesh is 2×2 shifted for structures and 3×3 for energies, which are extrapolated from a Gaussian smearing of 0.2 eV. Each energy had a search for lower electronic states. rev-vdW-DF2's also tested for a magnet, and the other methods have spin only where it found one. In a bond or a structure the slab's atoms are marked (s) and the layer's (l), and z is from the slab's highest atom under the layer alone. Atoms count as bonded within 1.22 times the sum of their covalent radii plus 0.1 Å, and hollows of different stacking aren't told apart. Wavenumbers are with the slab held still, so by the reduced mass the stretch of a bond to one of its atoms is too low, by up to about half where that atom is much the lighter. The layer is held still too, so the stretch of a heavy atom's bond to one of its light atoms can be several times too low. The layer's copies are spectators, and whatever the equation names is added to them. Every structure has that same count, which stay whole on the slab but are arranged anew, and its energy is taken against the layer alone, as its own search arranged it, which needn't be the lowest way. What is added can squeeze the spectators into the rest of a small cell, which can cost more than on a wide face at this coverage. Only a metal atom that is added, bare or in a complex, may bond to spectators, and not if one of its ligands is their like. Any other bond to one counts as another species, and so as another step. Whether such a layer would form, or last at a process's temperature, isn't tested here. Each reactant and product is at its lowest found, in a cell of its own with the whole layer. But Al(CH3)2Cl* was sought by landing the free molecule, so a lower form may lie behind a barrier. A path may pass through such a form, and the values still count from the given one.", "the_layer_alone_in_rev-vdW-DF2": {"copies_by_their_bonds": {"Cl to 1 Al and 1 Rh": 4, "Cl to 1 Al and 2 Rh": 2}}, "search": "The learned potential PET-MAD began 36 scans and 80 guesses with the bonds half made, tried tops in 64 further arrangements of the spectators, and refined the lowest. DFT tried 1 of its lowest paths, and a lower one may exist. Moves between sites, of the spectators too, are taken to be faster than the step.", "known_errors": ["Against 15 barriers of small molecules on Ru, Rh, Ir and NiAl, derived from measurements (three are those of functionals that match molecular beams, one of them RPBE), the mean absolute error was 0.41 eV (46% of the mean size) in rev-vdW-DF2, 0.50 (55%) in r²SCAN+rVV10, 0.35 (39%) in optB88-vdW and 0.16 (18%) in RPBE. On average rev-vdW-DF2 put the 7 from the gas 0.56 eV (77%) too low, the 5 splittings on the surface 0.29 eV (31%) too low and the 3 recombinations 0.28 eV (22%) too high. In rev-vdW-DF2, 29 differences between them of over 0.2 eV (0.87 on average) were 58% off, and 86% had the right sign. So rev-vdW-DF2 missed our pass mark (0.2 eV and 25%, with differences under 50% off and 85% right in sign). RPBE met it. Trends between faces are barely tested. No measured case had a halogen, a precursor or a large ligand, or was on Mo or a silicide.", "In all 26 whole reactions that were checked against tabulated enthalpies (of metal halides, carbonyls and RuO₄), all four methods put the way from the gaseous precursor to the film too far uphill, by a mean 1.6 to 1.9 eV a molecule (47% to 57% of the mean size). Their spread doesn't show this error, and how it's shared among the steps is unknown.", "That check is of clean faces. Among spectators only two values were checked, water's binding among O on Ru and CO's barrier to burning among O on Rh (with 0.44 of a layer, against the measured 0.5), and the mean absolute error was 0.18 eV (20% of the mean size) in rev-vdW-DF2, 0.33 (37%) in r²SCAN+rVV10, 0.18 (21%) in optB88-vdW and 0.27 (30%) in RPBE. These are too few for a pass.", "A lower arrangement may exist. A fragment that is no step's reactant has seldom had such a start.", "Of 161 random states and tops on covered faces, a search twice as long from another seed found one lower by over 0.1 eV for 29 (18%), by 1.12 eV at most, and only a higher one for 25. It found one for 1 of the 2 that had none.", "In 14 random cases with no spin in the narrower cells, VASP's r²SCAN+rVV10 gave the saddles' heights over their two ends within 0.008 eV of this program's on average (1.0% of their mean size), and 0.04 eV at worst."], "outcome": "The top is a saddle that was converged on DFT's forces, with a negative curvature along its mode. DFT relaxations from its two sides gave the structures before and after it. Those could stop at 0.05 eV/Å, so either may be a shelf and no true minimum.", "top_above_the_reactants_eV": {"covered": {"rev-vdW-DF2": 0.38, "r²SCAN+rVV10": 0.58, "optB88-vdW": 0.33, "RPBE": 0.31, "range": "0.27 eV, 67% of their mean size (0.25 eV without RPBE)"}, "clean": {"rev-vdW-DF2": 0.0, "r²SCAN+rVV10": 0.02, "optB88-vdW": 0.01, "RPBE": 0.02}}, "top_above_the_free_molecule_eV": {"covered": {"rev-vdW-DF2": -0.64, "r²SCAN+rVV10": -0.67, "optB88-vdW": -0.64, "RPBE": 1.0, "range": "1.67 eV, 226% of their mean size (0.03 eV without RPBE)", "signs": "differ, but only by RPBE's"}, "clean": {"rev-vdW-DF2": -1.62, "r²SCAN+rVV10": -1.84, "optB88-vdW": -1.56, "RPBE": -0.54}}, "rise_of_the_top_from_the_clean_face_eV": {"rev-vdW-DF2": 0.98, "r²SCAN+rVV10": 1.17, "optB88-vdW": 0.91, "RPBE": 1.54, "range": "0.63 eV, 55% of their mean size (0.26 eV without RPBE)", "signs": "agree"}, "entrance": "PET-MAD pressed the molecule through the layer onto the slab and lifted it off in several ways, and DFT relaxed only the highest point of the lowest one or two, with the height of its centre held and springs that keep its bonds from stretching far, which can raise it. A point whose layer then moved by over 0.8 Å is passed over, so the easiest way in may be lower. It lay 3.8 Å from the slab, and at 0.07 eV against the free molecule in rev-vdW-DF2. So no clear barrier over the gas was seen, but the potential may hide one further in. The layer moved by up to 0.5 Å in that relaxation, so a point further in may lie higher.", "rates": {"about": "By transition-state theory, at kT/h over the highest in free energy of the top and the two sides, with no tunnelling, diffusion or count of equivalent paths. Where two fragments meet, a constant is per site, and is to be multiplied by both coverages. The adsorbate's atoms vibrate harmonically on a rigid slab, with imaginary modes and those under 50 cm⁻¹ raised to that, which understates the entropy of what is loosely bound. They leave out the layer's own vibrations and the entropy of its arrangements. The products apart have no energy here, so no rise to them is counted.", "°C": [200, 300, 400], "forward": {"rev-vdW-DF2_zero_point_change_to_the_top_eV": -0.03, "rev-vdW-DF2_prefactor_over_the_top_at_300_°C_per_s": "2.6e+13", "log10_rate_constant_per_s": {"rev-vdW-DF2": [9.7, 10.4, 10.8], "r²SCAN+rVV10": [7.5, 8.6, 9.3], "optB88-vdW": [10.1, 10.7, 11.2], "RPBE": [10.3, 10.9, 11.3], "range": [2.8, 2.3, 2.0], "range_without_RPBE": [2.6, 2.1, 1.9]}}, "from_the_gas": {"about": "Of an ideal gas that is trapped at every collision, and then either leaves or takes this step, on 15 sites a nm². It assumes a free way to where the path begins, which may be a ready hole in the layer, so the real chance may be orders of magnitude lower.", "collisions_per_site_and_s_at_10_Pa": [8400.0, 7600.0, 7000.0], "log10_chance_per_collision_if_the_way_in_is_free": {"rev-vdW-DF2": [-0.2, -0.9, -1.5], "r²SCAN+rVV10": [-0.1, -0.7, -1.3], "optB88-vdW": [-0.2, -0.9, -1.5], "RPBE": [-17.4, -15.3, -13.9], "range": [17.3, 14.6, 12.6], "range_without_RPBE": [0.1, 0.2, 0.2]}}}, "in_rev-vdW-DF2": {"apart": {"Al(CH3)2Cl*": "Al to 2 Al and 2 Rh; C to 1 Rh; Cl to 1 Al", "CH3*": "C to 1 Rh"}, "along_the_path": {"before": {"eV_against_the_top_on_the_structures_mesh": -0.08, "parting_Al1–C6_Å": 2.21, "bonded": "Al to 2 Al and 2 Rh; C to 1 Rh; Cl to 1 Al"}, "top": {"eV_against_the_top_on_the_structures_mesh": 0.0, "parting_Al1–C6_Å": 2.81, "bonded": "Al to 1 Al and 1 Rh; C to 1 Rh; Cl to 1 Al"}, "after": {"eV_against_the_top_on_the_structures_mesh": -0.02, "parting_Al1–C6_Å": 3.2, "bonded": "Al to 1 Al and 1 Rh; C to 1 Rh; Cl to 1 Al"}}, "at_the_top": {"bonds_to_the_slab_Å": {"Al1–Rh(s)": [2.41], "Al1–Al(s)": [2.96], "C6–Rh(s)": [2.2], "Cl10–Al(s)": [2.5]}, "own_bonds_Å": {"Al1–C2": 1.95, "Al1–Cl10": 2.26}, "bader_charge_e": 0.33, "bader_charges_e": {"Al1": 2.06, "C2": -0.71, "C6": -0.28, "Cl10": -0.83}, "work_function_eV": {"the_layer_alone": 5.65, "with_it": 5.36}, "wavenumbers_cm-1": "13i 64 89 113 119 125 139 174 187 211 249 355 394 630 648 672 691 727 1160 1165 1389 1397 1408 1432 2919 2937 3005 3010 3023 3059", "to_the_nearest_spectators_Å": ["H7–Cl(l) 2.80", "Cl10–Cl(l) 3.21", "Al1–Cl(l) 3.42"], "structure_Å": "Al1 0.00 0.00 2.05; C2 0.30 -0.78 3.81; H3 0.78 -0.04 4.47; H4 0.90 -1.69 3.80; H5 -0.69 -1.01 4.23; C6 1.99 1.99 2.04; H7 2.73 2.77 2.26; H8 2.37 1.06 2.49; H9 1.06 2.31 2.55; Cl10 -1.44 1.69 2.46; Al(s) -1.00 1.90 0.01; Rh(s) -0.12 -0.52 -0.30; Rh(s) 1.63 1.89 -0.12; Cl(l) 2.83 5.54 1.88; Cl(l) -0.48 4.69 1.82; Cl(l) 3.01 -1.62 1.91"}}, "notes": ["In RPBE the reactant lies above the free molecule at this structure, so barriers and rates from that state mean little there."], "doubts": ["Some of these results are doubtful; see the notes after them."], "notes_on_the_results": {"doubts": ["In rev-vdW-DF2 2 of 6 starts of Al(CH3)2Cl* didn't stay as they were. The lowest of those became Al(CH3)2* + Cl*, 0.00 eV below the given state, which may be short-lived."]}, "run_times": ["a search for a fragment's layers with the learned potential PET-MAD (80 atoms): 2,173 s on 16 vCPUs (AMD EPYC).", "anneals by molecular dynamics, and relaxations with a learned potential, and not DFT (70 atoms): 98 s on one shared H100.", "relaxations with a learned potential, and not DFT (70 atoms): 1 s on one shared H100.", "rev-vdW-DF2 relaxation of a slab in our DFT code, 5 runs (70 atoms): 57 to 90 s each on 16 vCPUs (AMD EPYC, Intel Xeon).", "rev-vdW-DF2 single point on a slab in our DFT code, with a search for lower electronic states, 4 runs (70 to 80 atoms): 27 to 243 s each on 16 vCPUs (AMD EPYC, Intel Xeon).", "a search for a fragment's poses with the learned potential PET-MAD (74 atoms): 613 s on 16 vCPUs (AMD EPYC).", "a search for a step's saddles with the learned potential PET-MAD, 2 runs (74 to 80 atoms): 648 to 785 s each on 16 vCPUs (AMD EPYC, Intel Xeon).", "a search for a fragment's poses among spectators with the learned potential PET-MAD (80 atoms): 531 s on 16 vCPUs (Intel Xeon).", "rev-vdW-DF2 search for a saddle and its ends in our DFT code, with the learned potential PET-MAD choosing the steps (80 atoms): 362 s on 16 vCPUs (AMD EPYC).", "r²SCAN+rVV10 single point on a slab in our DFT code, with a search for lower electronic states, 2 runs (70 to 80 atoms): 104 to 138 s each on 16 vCPUs (AMD EPYC, Intel Xeon).", "optB88-vdW single point on a slab in our DFT code, with a search for lower electronic states, 2 runs (70 to 80 atoms): 39 to 49 s each on 16 vCPUs (AMD EPYC, Intel Xeon).", "RPBE single point on a slab in our DFT code, with a search for lower electronic states, 2 runs (70 to 80 atoms): 37 to 68 s each on 16 vCPUs (AMD EPYC, Intel Xeon).", "rev-vdW-DF2 force constants of an adsorbate by finite differences in our DFT code, 2 runs (80 atoms): 325 to 482 s each on 16 vCPUs (AMD EPYC)."]}